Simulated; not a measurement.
{"formula": "B2S2O9", "space_group": "C2", "property": "one free layer's structure and bands, and the energy to peel it off the crystal", "method": {"name": "r²SCAN+rVV10, with HSE06 for the gap that is marked so", "program": "dft", "known_error": "In our tests its exfoliation energies lay within the wide scatter of measurements for three crystals and 35% under the one measurement for a fourth, the gaps of 11 monolayers were on average a fifth narrower than tunnelling spectra give on a substrate (which itself narrows them), and the ionisation energies of three dichalcogenides were within 0.15 eV of the usual values on a substrate, so that with the narrow gaps their affinities came out 0.4 to 0.6 eV too large, while wide-gap BN's ionisation energy was 1.5 eV too small. Those tests were all without HSE06."}, "notes": ["Here k is in the reciprocal vectors of the layer's cell.", "The layer's values leave out spin–orbit coupling.", "The shortest contact between the crystal's layers is O–O.", "The layer was relaxed with about 14 Å of vacuum between its images, keeping its symmetry, and wasn't tested for distortions or unstable vibrations. Its cell is converged to about 0.3% by its stress, with any steps made between relaxations in fixed cells.", "The space group and the ground state are the bulk crystal's, as are the sizes of the errors in the later notes, though their warnings about the method hold for the layer too.", "The remaining notes are on the crystal's structure and ground state.", "The gap in r²SCAN+rVV10 is typically 20 to 30% too narrow, by our tests."], "caution": "Some of these results are doubtful; see the notes after them.", "values": {"exfoliation_energy_meV_per_Å2": 14.9, "exfoliation_energy_meV_per_atom": 18, "layer_band_gap_eV": 7.99, "layer_gap_is_direct": false, "layer_least_direct_gap_eV": 8.09, "layer_valence_top_at": "k = (0, 0.5)", "layer_conduction_bottom_at": "Γ", "layer_band_gap_hse06_eV": 9.27, "layer_ionisation_energy_eV": 9.96, "layer_electron_affinity_eV": 1.97, "layer_magnetic_order": "none", "layer_thickness_between_outermost_nuclei_Å": 7.13, "layer_strain_when_freed_percent": {"least": -0.3, "greatest": -0.1}, "layer_spacing_in_the_crystal_Å": 8.42, "shortest_contact_between_layers_Å": 2.84}, "structure": {"free_layer": {"layer_group_in_its_standard_setting": "c211", "cell": {"a": 4.148, "b": 4.394, "gamma": 118.17}, "columns": ["element", "x", "y", "height_Å"], "atoms": [["B", 0.9187, 0.0325, -1.236], ["B", 0.8862, 0.9675, 1.236], ["S", 0.5981, 0.3887, -2.295], ["S", 0.2094, 0.6112, 2.295], ["O", 0.7574, 0.4192, -3.563], ["O", 0.1997, 0.1236, -2.313], ["O", 0.5944, 0.7088, -1.76], ["O", 0.784, 0.2939, -1.182], ["O", 0.0458, 0.0, 0.0], ["O", 0.4901, 0.7061, 1.182], ["O", 0.8856, 0.2912, 1.76], ["O", 0.0761, 0.8764, 2.313], ["O", 0.3381, 0.5808, 3.563]], "relaxed_in": "r²SCAN+rVV10"}, "bulk_crystal": {"cell": {"a": 7.769, "b": 4.151, "c": 8.459, "beta": 95.16}, "sites": [["B", "4c", 0.0019, 0, 0.8536], ["S", "4c", 0.1679, 0.4986, 0.7291], ["O", "2a", 0, 0.8552, 0], ["O", "4c", 0.0361, 0.7659, 0.7253], ["O", "4c", 0.1321, 0.2671, 0.8615], ["O", "4c", 0.166, 0.1614, 0.208], ["O", "4c", 0.1685, 0.3501, 0.5798]], "relaxed_in": "r²SCAN+rVV10", "starting_structure": "a calculated one from the Materials Project"}}, "ground_state": {"method": "r²SCAN+rVV10", "program": "dft", "energy_above_hull_meV_per_atom": 0, "magnetic_order": "none"}, "notes_on_the_results": {"notes": ["Where the edges lie is less sure than the gap, since other valleys may come close.", "In HSE06, by the DFT code, at the same positions and without spin–orbit coupling, the layer's gap is 9.27 eV, indirect by 0.10 eV. The crystal's gap in HSE06 is 9.10 eV."]}, "run_times": {"this_property": ["r²SCAN+rVV10 single point, 5 runs (13 atoms): from 8 s (144 k-points) to 25 s (36 k-points, cell with vacuum) on 4 vCPUs, summing to 70 s.", "r²SCAN+rVV10 single point, 3 runs (13 atoms, 144 k-points): 10 to 16 s each on 16 vCPUs (AMD EPYC), summing to 37 s.", "r²SCAN+rVV10 relaxation in a fixed cell, 4 runs (13 atoms, 36 k-points, cell with vacuum): from 50 s (5 steps) to 65 s (8 steps) on 16 vCPUs (AMD EPYC), summing to 3.9 min.", "r²SCAN+rVV10 single point with band energies (13 atoms, 36 k-points, bands at 66 k-points, cell with vacuum): 19 s on 16 vCPUs (AMD EPYC).", "r²SCAN+rVV10 single point with band energies (13 atoms, 36 k-points, bands at 20 k-points, cell with vacuum): 20 s on 4 vCPUs (AMD EPYC).", "HSE06 single point with band energies, 2 runs (13 atoms): 21 s (50 k-points, bands at 3 k-points) and 77 s (25 k-points, bands at 2 k-points, cell with vacuum) on 16 vCPUs (AMD EPYC).", "Together these used 1.8 vCPU-hours."]}}